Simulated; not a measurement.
{"formula": "V12FePt3", "space_group": "Pmmm", "property": "relaxed structure and formation energy", "method": {"name": "r²SCAN", "program": "dft", "known_error": "On magnetic metals in our tests, it missed measured formation enthalpies by 0.08 eV per atom and volumes by 2% on average. Its competing phases and elements may have used any of our builds. Put on one zero, their energies agreed within 0.13 meV per atom in nine of ten, but about one magnetic run in fifty ended in another state."}, "notes": ["A learned potential took the relaxation's first steps, and DFT finished it. No distortion of lower symmetry was looked for, except any that an order of spins or orbitals brings, so the crystal may be unstable against one.", "The values with spin–orbit coupling rest on a further run, with no atom moved and the spins started along c. All the others leave it out.", "The hull is built from a list of measured and predicted phases of these elements, in the same method. Most of those were relaxed by a learned potential and then loosely by DFT, which in a few left the potential's cell as it was.", "In our tests the cohesive energies of 22 transition metals missed by 0.4 eV per atom on average, and a compound carries its elements' errors in proportion.", "The states at the Fermi level are averaged over about 0.1 eV.", "A label such as V1 counts that element's sites, in the structure's order.", "The formation energy is relative to bcc V, ferromagnetic bcc Fe and fcc Pt.", "Our list of phases has no other structure of this formula, so none was compared.", "r²SCAN puts the magnetic metals Cr, Fe and Co too low in energy beside many of their compounds, so one that has been made can seem unstable, most of all where that element is among its competing phases. In our tests, the formation energies of CoSb, Co₂P, Zr₂Co, HfCo₂, FeGe, FeSi and Cr₃Si lay about 0.1 to 0.2 eV per atom above measured ones, but those of Pt's alloys with Cr or Fe (CrPt₃, FePt, FePt₃ and Fe₃Pt) lay about as far below.", "r²SCAN can give a metal moments that are too large, or that the real one lacks, and can choose the wrong order."], "structure": {"cell": {"a": 4.753, "b": 4.759, "c": 9.516}, "sites": [["V", "2m", 0, 0.255, 0], ["V", "2n", 0, 0.2512, 0.5], ["V", "2s", 0.5, 0, 0.1211], ["V", "2s", 0.5, 0, 0.3738], ["V", "4x", 0.2529, 0.5, 0.244], ["Fe", "1f", 0.5, 0.5, 0], ["Pt", "1h", 0.5, 0.5, 0.5], ["Pt", "2q", 0, 0, 0.2492]], "relaxed_in": "r²SCAN", "before_relaxation": {"source": "a guess, made by putting other elements into another crystal's structure, and relaxing or resizing it with learned potentials", "space_group": "Pmmm", "cell": {"a": 4.747, "b": 4.75, "c": 9.49}, "sites": [["V", "2m", 0, 0.2557, 0], ["V", "2n", 0, 0.2504, 0.5], ["V", "2s", 0.5, 0, 0.1211], ["V", "2s", 0.5, 0, 0.3739], ["V", "4x", 0.2542, 0.5, 0.2415], ["Fe", "1f", 0.5, 0.5, 0], ["Pt", "1h", 0.5, 0.5, 0.5], ["Pt", "2q", 0, 0, 0.2489]]}}, "values": {"formation_energy_eV_per_atom": -0.392, "energy_above_hull_meV_per_atom": 20, "cohesive_energy_eV_per_atom": 5.25, "band_gap_eV": 0.0, "states_at_fermi_level_per_eV_per_atom": 0.85, "unenhanced_sommerfeld_coefficient_mJ_per_K2_per_mol_of_atoms": 1.99, "density_g_per_cm3": 9.66, "volume_Å3_per_atom": 13.45, "magnetic_order": "antiferromagnetic", "kind_of_order_is_decided_in_this_method": true, "net_moment_μB_per_formula_unit": 0.0, "formation_energy_with_spin_orbit_eV_per_atom": -0.401, "band_gap_with_spin_orbit_eV": 0.0, "states_at_fermi_level_with_spin_orbit_per_eV_per_atom": 0.86, "dimensions_of_bonding": 3, "is_polar": false, "nearest_neighbours_Å": {"V–V": 2.3, "V–Fe": 2.6, "V–Pt": 2.66}, "neighbours": {"V1 and V3": "10 V (2 at 2.30 to 2.43 and 8 at 2.86 to 2.91 Å), 2 Fe at 2.64 to 2.65 Å and 2 Pt at 2.66 to 2.67 Å", "V2 and V4": "10 V (2 at 2.37 to 2.40 and 8 at 2.92 to 2.96 Å) and 4 Pt at 2.66 to 2.67 Å", "V5": "10 V (2 at 2.35 to 2.40 and 8 at 2.86 to 2.96 Å), 1 Fe at 2.60 Å and 3 Pt (2 at 2.67 and 1 at 2.70 Å)", "Fe": "12 V (4 at 2.60, 4 at 2.64 and 4 at 2.65 Å) [icosahedron]", "Pt1 and Pt2": "12 V at 2.66 to 2.70 Å [icosahedron]"}, "lowest_mixture_of_other_formulas": [{"formula": "V13Pt3", "space_group": "Fm-3", "share_of_atoms": 0.625, "formation_energy_eV_per_atom": -0.419, "structure_is_from": "our own calculations"}, {"formula": "V3Pt", "space_group": "Pm-3n", "share_of_atoms": 0.281, "formation_energy_eV_per_atom": -0.492, "structure_is_from": "the Materials Project"}, {"formula": "VFe2", "space_group": "I4/mmm", "share_of_atoms": 0.094, "formation_energy_eV_per_atom": -0.127, "structure_is_by_analogy": true}], "energy_above_that_mixture_meV_per_atom": 20}, "notes_on_the_results": {"notes": ["The relaxed crystal is itself among the listed phases, one built by analogy with a form of V₁₂FeAl₃."]}, "run_times": {"relaxation_and_ground_state": ["The learned potential PET-OMat, first guess at the structure, which DFT may not use (16 atoms): 8 s on 4 vCPUs (AMD EPYC).", "r²SCAN single point, 3 runs (16 atoms): from 12 s (144 k-points, light settings) to 32 s (48 k-points, spin-polarised) on 4 vCPUs (AMD EPYC), summing to 64 s.", "r²SCAN single point, 24 runs: from 9 s (16 atoms, 144 k-points, spin-polarised, light settings) to 96 s (32 atoms, 224 k-points, spin-polarised) on 16 vCPUs (AMD EPYC), summing to 7.9 min.", "r²SCAN relaxation, 4 runs (5 steps): from 15 s (16 atoms, 180 k-points) to 1.9 min (32 atoms, 98 k-points, spin-polarised) on 16 vCPUs (AMD EPYC), summing to 3.2 min.", "r²SCAN single point (16 atoms, 144 k-points, spin-polarised, light settings): 2.4 min on 16 vCPUs (AMD EPYC).", "r²SCAN single point with band energies (32 atoms, 224 k-points, bands at 134 k-points, spin-polarised): 2.5 min on 16 vCPUs (AMD EPYC).", "r²SCAN single point with density of states (32 atoms, 50 k-points, 400-point k-mesh for the density of states, spin-polarised): 55 s on 16 vCPUs (AMD EPYC).", "r²SCAN+SOC single point with density of states (32 atoms, 50 k-points, 400-point k-mesh for the density of states): 4.5 min on 16 vCPUs (AMD EPYC).", "Together these used 5.8 vCPU-hours."]}}